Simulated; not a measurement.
{"material": "amorphous SiO₂/largely crystalline HfO₂ with an oxide layer of 75% Mg and 25% W", "family": "dipole layers between amorphous silica and largely crystalline hafnia", "design": {"dopant": "Mg", "codopant": "W", "share": 25}, "added_cations_1e14_per_cm2": {"Mg": 5.44, "W": 1.81}, "method": "Learned potentials made this structure. NEP89 quenched the two films, and PET-MAD relaxed them, and then, with every mass set to 25 u, melted the middle of the stack at 5000 K, held it at 3200 K for 4.5 ps, cooled it to 1400 K in 9 ps and then to 100 K, and relaxed it. r²SCAN at 500 eV (PAW, Γ point, dipole correction) then relaxed it for up to 12 steps, towards 0.12 eV/Å. Atoms tagged 0 stayed where the potentials put them, and those tagged 2 moved as one body. The undoped stacks' and crystalline oxides' values were calculated beforehand in the DFT code, with the same PAW files. A threshold shift is the vacuum step of a blank, which is the same stack with a layer of HfO₂, less this stack's.", "check_against_measurements": "This method missed its check: for six elements, differences between mean shifts were 0.32 V off, where 0.25 was allowed and predicting no change gives 0.44. That supports a large change's direction, and not its size. The other quantities are unchecked. No measured shift was compared for W.", "limits": "There is no silicon channel, gate metal or fixed charge, and the layer was put at the interface by hand. The potentials have no explicit long-range electrostatics. PET-MAD's energies favour large dipoles more than r²SCAN's do, so it probably exaggerates differences between layers. The slab's free faces can set its gap. The melt's height is fixed by an assumed volume for each oxide, which the added thickness mostly repeats.", "note": "This is one small glass. Its step scatters from glass to glass by 0.6 to 1.2 V, depending on the layer, so only the mean of many is a prediction. A state's shares are as the DFT code divides it among the atoms, and another division would give other shares.", "zero_of_the_shifts": "The blank only adds HfO₂ to HfO₂, which should shift nothing, yet its vacuum step lies 0.26 ± 0.05 V from that of the stack with no layer, for an unknown cause. So the zero of these shifts is unsure by about that much, and those from the blank were mostly more negative than the measured ones. This layer's mean shift is negative from the blank and positive from the stack with no layer, so the calculation doesn't show which way it moves a threshold.", "threshold_shift_of_all_cells_V": {"mean": -0.252, "standard_error": 0.067, "cells": 127, "mean_from_the_stack_with_no_layer": 0.016}, "r2SCAN": {"vacuum_step_hafnia_less_silica_eV": -0.934, "slab_gap_eV": 3.028, "highest_filled_state_shares": {"O": 0.94, "Si": 0.0, "Hf": 0.03, "Mg": 0.02, "W": 0.01}, "lowest_empty_state_shares": {"O": 0.38, "Si": 0.02, "Hf": 0.03, "Mg": 0.0, "W": 0.58}, "threshold_shift_V": -0.688, "largest_force_left_eV_per_angstrom": 0.112, "dopants": {"Mg": {"effective_coordination_number": 3.83, "oxygen_bond_angstrom": 1.973, "share_of_its_oxygens_on_Si": 0.35, "share_of_its_oxygens_on_Hf": 0.59}, "W": {"effective_coordination_number": 4.8, "oxygen_bond_angstrom": 1.842, "share_of_its_oxygens_on_Si": 0.3, "share_of_its_oxygens_on_Hf": 0.3}}, "Si_O_Si_bridges": 43, "oxygens_on_one_Si": 10, "O_O_bonds": 0}, "structure_from_the_learned_potentials": {"cell_angstrom": [10.5, 10.5, 28.0], "elements": "O Si O Si O O O Si Si Si Si O O O O O O O Si O O O O O O O O Si Si O O O Si Si Si Si O O O O O Si O Si Si O O Si O O O Si Si Si O O Si O O O O O O O O O O Si Si O O Si O O O O Hf O Hf O Hf O O O O O O O Hf O O O O Hf O Hf Hf Hf Hf Hf O O O O O O O O Hf Hf O O O O O O O O Hf Hf O O Hf O Hf O O Hf O Hf O Hf O O Hf O Hf O Hf Hf O Hf O O O O Mg O O O O Mg O O Mg O Mg Mg W O O Mg O W", "tags": "11100011011101111000110011011101001011001111000111100000000100000100000112211211111112122112122122112222121111211122211212222222211211212212112211111111111111111111", "positions_angstrom": [[5.146, 3.699, 11.065], [3.855, 2.837, 11.613], [6.922, 2.664, 9.742], [8.991, 2.382, 6.247], [5.299, 9.043, 7.147], [9.316, 6.219, 5.161], [8.659, 0.812, 10.059], [0.488, 0.51, 13.911], [4.609, 7.704, 7.73], [8.891, 3.632, 12.285], [8.711, 0.699, 11.728], [1.871, 10.191, 10.149], [9.418, 9.768, 7.509], [0.436, 1.963, 14.667], [6.965, 5.37, 9.514], [2.368, 7.511, 10.113], [4.018, 5.443, 9.496], [3.86, 3.095, 8.035], [1.38, 1.75, 6.606], [6.755, 5.609, 5.154], [2.837, 3.809, 12.316], [4.77, 7.826, 9.337], [10.026, 8.776, 5.16], [5.055, 3.831, 5.895], [7.661, 4.459, 11.64], [2.082, 0.33, 13.422], [8.08, 2.36, 7.601], [3.862, 6.864, 10.297], [0.42, 4.86, 10.491], [0.628, 5.933, 11.742], [10.437, 7.407, 7.359], [4.302, 1.674, 12.734], [5.292, 5.45, 5.828], [2.692, 6.386, 6.178], [2.653, 0.874, 9.34], [8.342, 5.941, 8.787], [4.409, 6.741, 11.784], [9.715, 5.555, 9.574], [0.071, 2.704, 6.52], [8.96, 0.892, 5.543], [1.704, 4.398, 9.571], [0.309, 7.161, 12.772], [10.175, 3.614, 11.265], [1.345, 8.709, 10.519], [9.948, 10.167, 6.011], [8.339, 5.241, 7.346], [8.464, 3.611, 5.328], [7.626, 1.482, 8.924], [10.132, 0.398, 12.504], [1.05, 8.462, 12.096], [2.619, 0.531, 15.964], [4.161, 2.634, 6.513], [5.199, 0.071, 7.662], [8.218, 5.172, 5.727], [0.951, 0.298, 6.008], [2.693, 2.35, 5.841], [10.4, 7.28, 5.728], [2.547, 5.174, 7.272], [3.906, 0.121, 8.64], [10.389, 8.564, 9.755], [8.208, 7.57, 8.628], [5.4, 6.366, 7.194], [3.919, 6.022, 5.144], [6.625, 0.3, 8.369], [1.715, 1.569, 8.17], [3.18, 1.971, 10.397], [4.995, 1.237, 6.535], [9.597, 8.398, 8.359], [3.162, 4.442, 8.599], [3.12, 7.67, 7.072], [1.366, 6.71, 5.327], [6.608, 4.06, 10.476], [5.811, 4.535, 17.357], [1.897, 9.754, 22.851], [1.898, 6.257, 22.856], [8.335, 2.971, 18.741], [4.28, 4.555, 18.71], [1.895, 2.754, 22.852], [6.597, 9.785, 17.238], [0.271, 6.225, 19.206], [4.153, 0.996, 18.72], [2.519, 8.102, 16.866], [2.821, 9.941, 18.56], [5.525, 6.332, 19.163], [5.438, 2.694, 19.225], [4.302, 4.507, 20.842], [9.207, 7.565, 12.953], [9.552, 4.512, 20.841], [3.048, 8.005, 22.427], [5.457, 9.886, 19.137], [10.466, 9.693, 19.034], [9.555, 8.004, 20.843], [5.438, 1.064, 17.123], [3.044, 1.005, 22.424], [6.823, 1.007, 21.039], [9.268, 8.006, 15.149], [0.462, 9.755, 21.322], [5.713, 6.256, 21.326], [3.832, 7.97, 18.509], [9.499, 7.747, 18.736], [9.548, 1.011, 20.839], [1.577, 4.507, 21.037], [9.588, 9.759, 22.79], [9.586, 2.759, 22.792], [8.359, 5.919, 18.395], [9.59, 6.256, 22.798], [7.616, 3.232, 15.819], [10.304, 8.148, 16.909], [1.297, 9.705, 17.048], [9.773, 4.456, 18.662], [6.827, 4.508, 21.036], [3.099, 2.807, 18.042], [0.338, 2.78, 19.31], [3.39, 6.354, 14.203], [4.298, 1.006, 20.842], [7.149, 6.256, 22.855], [4.339, 9.757, 22.8], [0.162, 9.818, 14.985], [6.808, 2.638, 17.497], [8.294, 1.007, 22.424], [3.102, 6.081, 18.406], [4.339, 6.254, 22.795], [8.298, 8.006, 22.426], [1.582, 8.006, 21.036], [3.044, 4.504, 22.426], [7.146, 2.758, 22.853], [6.829, 8.005, 21.038], [5.709, 2.758, 21.326], [7.148, 9.755, 22.853], [9.645, 1.202, 18.736], [0.527, 1.115, 17.314], [5.71, 9.755, 21.327], [7.686, 8.32, 18.104], [5.303, 8.129, 17.181], [0.459, 2.757, 21.323], [7.97, 0.715, 17.699], [8.296, 4.507, 22.425], [1.573, 1.006, 21.035], [1.741, 2.74, 16.483], [0.461, 6.257, 21.326], [10.42, 3.741, 16.903], [6.671, 6.508, 17.356], [4.304, 8.012, 20.845], [4.336, 2.756, 22.794], [8.29, 2.114, 12.391], [4.941, 10.351, 14.59], [7.732, 8.115, 11.864], [5.774, 6.476, 15.359], [9.089, 4.263, 13.741], [8.222, 6.454, 15.768], [0.606, 7.009, 14.37], [9.492, 3.145, 15.281], [3.487, 2.644, 15.022], [7.665, 10.037, 12.172], [7.422, 4.883, 14.721], [5.795, 4.894, 13.42], [6.605, 9.722, 13.838], [2.032, 6.544, 15.756], [3.562, 0.952, 14.341], [7.636, 9.297, 15.448], [2.062, 4.578, 15.794], [2.938, 4.366, 14.093], [6.274, 7.903, 13.131], [5.122, 6.498, 13.664]]}, "structure_after_r2SCAN": {"cell_angstrom": [10.5, 10.5, 28.0], "elements": "O Si O Si O O O Si Si Si Si O O O O O O O Si O O O O O O O O Si Si O O O Si Si Si Si O O O O O Si O Si Si O O Si O O O Si Si Si O O Si O O O O O O O O O O Si Si O O Si O O O O Hf O Hf O Hf O O O O O O O Hf O O O O Hf O Hf Hf Hf Hf Hf O O O O O O O O Hf Hf O O O O O O O O Hf Hf O O Hf O Hf O O Hf O Hf O Hf O O Hf O Hf O Hf Hf O Hf O O O O Mg O O O O Mg O O Mg O Mg Mg W O O Mg O W", "tags": "11100011011101111000110011011101001011001111000111100000000100000100000112211211111112122112122122112222121111211122211212222222211211212212112211111111111111111111", "positions_angstrom": [[5.105, 3.726, 10.942], [3.874, 2.827, 11.554], [6.894, 2.622, 9.722], [8.991, 2.382, 6.247], [5.299, 9.043, 7.147], [9.316, 6.219, 5.161], [8.769, 0.865, 9.92], [0.622, 0.497, 13.649], [4.609, 7.704, 7.73], [8.954, 3.57, 12.144], [8.842, 0.673, 11.565], [1.847, 10.182, 10.091], [9.418, 9.768, 7.509], [0.53, 1.964, 14.359], [6.972, 5.368, 9.505], [2.296, 7.52, 9.898], [4.012, 5.481, 9.442], [3.86, 3.095, 8.035], [1.38, 1.75, 6.606], [6.755, 5.609, 5.154], [2.834, 3.779, 12.242], [4.764, 7.854, 9.329], [10.026, 8.776, 5.16], [5.055, 3.831, 5.895], [7.654, 4.354, 11.591], [2.231, 0.316, 13.212], [8.08, 2.36, 7.601], [3.774, 6.9, 10.205], [0.446, 4.82, 10.4], [0.722, 5.859, 11.637], [10.437, 7.407, 7.359], [4.449, 1.681, 12.616], [5.292, 5.45, 5.828], [2.692, 6.386, 6.178], [2.647, 0.867, 9.324], [8.342, 5.941, 8.787], [4.197, 6.803, 11.715], [9.732, 5.578, 9.54], [0.071, 2.704, 6.52], [8.96, 0.892, 5.543], [1.722, 4.348, 9.506], [0.374, 7.091, 12.637], [10.183, 3.544, 11.074], [1.335, 8.706, 10.45], [9.948, 10.167, 6.011], [8.339, 5.241, 7.346], [8.464, 3.611, 5.328], [7.633, 1.477, 8.893], [10.298, 0.349, 12.23], [1.161, 8.392, 12.021], [2.669, 0.554, 15.776], [4.161, 2.634, 6.513], [5.199, 0.071, 7.662], [8.218, 5.172, 5.727], [0.951, 0.298, 6.008], [2.693, 2.35, 5.841], [10.4, 7.28, 5.728], [2.547, 5.174, 7.272], [3.906, 0.121, 8.64], [10.331, 8.579, 9.775], [8.208, 7.57, 8.628], [5.4, 6.366, 7.194], [3.919, 6.022, 5.144], [6.625, 0.3, 8.369], [1.715, 1.569, 8.17], [3.167, 1.952, 10.375], [4.995, 1.237, 6.535], [9.597, 8.398, 8.359], [3.162, 4.442, 8.599], [3.12, 7.67, 7.072], [1.366, 6.71, 5.327], [6.591, 4.034, 10.421], [5.789, 4.598, 16.963], [1.891, 9.825, 22.453], [1.892, 6.327, 22.458], [8.314, 3.04, 18.35], [4.252, 4.601, 18.306], [1.889, 2.825, 22.454], [6.554, 9.856, 16.802], [0.259, 6.284, 18.807], [4.133, 1.046, 18.35], [2.507, 8.198, 16.582], [2.806, 9.993, 18.298], [5.498, 6.395, 18.791], [5.439, 2.761, 18.834], [4.296, 4.578, 20.444], [9.273, 7.517, 12.709], [9.545, 4.583, 20.443], [3.042, 8.076, 22.029], [5.474, 9.972, 18.751], [10.452, 9.758, 18.667], [9.549, 8.075, 20.444], [5.4, 1.139, 16.734], [3.038, 1.076, 22.026], [6.816, 1.078, 20.64], [9.283, 8.007, 14.871], [0.456, 9.825, 20.924], [5.706, 6.327, 20.928], [3.827, 8.051, 18.183], [9.443, 7.793, 18.385], [9.542, 1.082, 20.441], [1.571, 4.578, 20.639], [9.582, 9.829, 22.392], [9.58, 2.83, 22.394], [8.322, 5.992, 18.095], [9.584, 6.327, 22.4], [7.59, 3.205, 15.428], [10.309, 8.168, 16.61], [1.253, 9.736, 16.793], [9.75, 4.526, 18.272], [6.82, 4.579, 20.638], [3.074, 2.837, 17.773], [0.32, 2.85, 18.91], [3.442, 6.398, 14.139], [4.292, 1.077, 20.444], [7.143, 6.327, 22.457], [4.333, 9.828, 22.402], [0.249, 9.821, 14.712], [6.778, 2.685, 17.121], [8.287, 1.078, 22.026], [3.102, 6.144, 17.991], [4.333, 6.325, 22.397], [8.292, 8.076, 22.028], [1.576, 8.077, 20.638], [3.038, 4.575, 22.028], [7.14, 2.829, 22.455], [6.823, 8.076, 20.64], [5.702, 2.828, 20.928], [7.142, 9.826, 22.454], [9.588, 1.28, 18.356], [0.459, 1.158, 16.942], [5.704, 9.826, 20.929], [7.662, 8.401, 17.701], [5.266, 8.222, 16.841], [0.453, 2.828, 20.925], [7.927, 0.781, 17.306], [8.29, 4.578, 22.027], [1.567, 1.076, 20.637], [1.724, 2.762, 16.214], [0.455, 6.328, 20.928], [10.389, 3.778, 16.532], [6.657, 6.594, 17.042], [4.298, 8.083, 20.447], [4.33, 2.827, 22.396], [8.425, 2.037, 12.337], [5.026, 10.294, 14.42], [7.839, 8.093, 11.569], [5.889, 6.66, 15.079], [9.217, 4.286, 13.537], [8.279, 6.448, 15.478], [0.626, 6.955, 14.223], [9.485, 3.031, 14.983], [3.541, 2.65, 14.841], [7.791, 10.0, 11.925], [7.493, 4.906, 14.409], [5.724, 4.936, 13.239], [6.618, 9.701, 13.486], [2.039, 6.549, 15.641], [3.66, 0.944, 14.202], [7.678, 9.324, 15.08], [2.125, 4.6, 15.646], [3.052, 4.418, 13.978], [6.3, 7.89, 12.745], [5.116, 6.572, 13.454]]}, "run_times": ["melt and quench of 2 cells with the learned potential PET-MAD, 64 runs (164 atoms): 1,999 to 5,488 s each on 4 vCPUs (AMD EPYC, Intel Xeon).", "r²SCAN relaxation, 128 runs (164 atoms): 104 to 896 s each on 16 vCPUs (AMD EPYC, Intel Xeon).", "HSE06 single point, 4 runs (164 atoms): 408 to 715 s each on 16 vCPUs (AMD EPYC, Intel Xeon)."]}